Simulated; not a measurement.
{"formula": "MnNb2Se6", "space_group": "C2/m", "property": "magnetic moments under pressure", "method": {"name": "r²SCAN+rVV10, from cells of slightly less and more volume with the shape and atoms relaxed, at 0 K", "program": "dft", "known_error": "In our tests of r²SCAN on three strongly magnetic metals, the net moment's fall with pressure was within 12% of the measured one in two of them, but three times too small in YFe₂, and in 29 crystals whose d ln m/d ln V was 1 or more, another meta-GGA found no magnetic order in half, and typically differed by a factor of two in the rest."}, "notes": ["Its molecules, chains or layers are only weakly bound to one another, so the modulus, and any slope per GPa, is rough.", "The remaining notes are on the crystal's structure and ground state.", "r²SCAN+rVV10 can give a metal moments that are too large, or that the real one lacks, and can choose the wrong order."], "caution": "The crystal's structure or ground state is in some doubt; see the notes after the results.", "structure": {"cell": {"a": 12.768, "b": 3.399, "c": 10.439, "beta": 117.79}, "sites": [["Mn", "2a", 0, 0, 0], ["Nb", "4i", 0.3255, 0, 0.7137], ["Se", "4i", 0.0021, 0, 0.2331], ["Se", "4i", 0.2132, 0, 0.1224], ["Se", "4i", 0.3373, 0, 0.4587]], "relaxed_in": "r²SCAN+rVV10", "starting_structure": "a calculated one from the Alexandria database"}, "values": {"log_moment_slope_with_log_volume": 0.2, "hydrostatic_bulk_modulus_GPa": 31.3}, "ground_state": {"method": "r²SCAN+rVV10", "program": "dft", "energy_above_hull_meV_per_atom": 61, "magnetic_order": "antiferromagnetic"}, "notes_on_the_results": {"notes": ["With 2% less and more volume (steps of 0.02 in ln V), and the shape and atoms relaxed, in the same magnetic order, the pressure changes by +0.69 and −0.56 GPa, which is a bulk modulus of 31.3 GPa. Each 1% of volume changes a by 0.69%, b by 0.16% and c by 0.40%, and the angles too.", "The integral of the spin density's size, which is 0.48 μB per atom, changes by −0.41% when squeezed and by +0.38% when stretched, so d ln m/d ln V is 0.20.", "The remaining notes are on the crystal's structure and ground state.", "The ground state's bands, in r²SCAN+rVV10, touch or overlap only slightly, and that functional can close a real gap."]}, "run_times": {"this_property": ["r²SCAN+rVV10 relaxation in a fixed cell, 11 runs (18 atoms, 252 k-points, spin-polarised): from 75 s (3 steps) to 3.9 min (4 steps) on 16 vCPUs, summing to 22 min."]}}